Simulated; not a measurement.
{"formula": "LiNb3O8", "space_group": "P2_1/c", "property": "the electronic and static permittivities, Born charges and optical vibrations at Γ", "method": {"name": "the dielectric response, starting from the crystal as relaxed in r²SCAN0", "program": "our DFT code", "run_in": "r²SCAN0", "by_quantity": ["birefringence: r²SCAN0, of the electrons alone, at long wavelengths; in size", "refractive index: r²SCAN0, of the electrons alone, at long wavelengths"], "in_general": "Perturbation theory gives the electronic permittivity and, except in most magnets, the Born charges. Where it can't take the ground state's functional, another stands in. Harmonic vibrations give the ions' part. Against measurements, r²SCAN's electronic permittivity was typically 5% off (HSE06's 2%), at worst 31% high or 66% low, and the top frequency 3%. Across 120 crystals, r²SCAN's static permittivity was typically 4% off below 20, and 21% above. Our DFT code gives the electrons' response and force constants. A repeat uses VASP. Our own scripts take slopes where runs give only forces or Berry phases, impose symmetry and sum rules, find the modes, and apply Gonze and Lee's formulas.", "caveats": ["Our DFT code calculated the response to a field and the vibrations at Γ by perturbation theory in r²SCAN0, for the relaxed crystal. The force constants come from a coarser k-mesh than usual, and are corrected by the change that r²SCAN shows between the two. The field's k-mesh was a little too coarse. So the response is corrected by two thirds of the change that r²SCAN shows from that mesh to a converged one, since HSE06's electronic permittivity changed by about that share in our tests.", "Those differ slightly, which adds to the error of any difference between the runs, and can by itself fail a check."]}, "values": {"electronic_permittivity": 4.55, "static_permittivity": 32.8, "refractive_index": 2.134, "birefringence": 0.086, "lowest_optical_vibration_at_Γ_in_cm⁻¹": 63, "highest_vibration_at_Γ_without_the_longitudinal_shift_in_cm⁻¹": 945, "highest_vibration_at_Γ_with_the_longitudinal_shift_in_cm⁻¹": 952}, "structure": {"cell": {"a": 7.434, "b": 4.995, "c": 15.233, "beta": 107.41}, "sites": [["Li", "4e", 0.2384, 0.2425, 0.0788], ["Nb", "4e", 0.0185, 0.7414, 0.1648], ["Nb", "4e", 0.2521, 0.7449, 0.4256], ["Nb", "4e", 0.4916, 0.2324, 0.3314], ["O", "4e", -0.0003, 0.0611, 0.0988], ["O", "4e", 0.0853, 0.5851, 0.784], ["O", "4e", 0.148, 0.0653, 0.4506], ["O", "4e", 0.236, 0.5978, 0.1551], ["O", "4e", 0.2788, 0.0823, 0.8452], ["O", "4e", 0.353, 0.6041, 0.5394], ["O", "4e", 0.4148, 0.0669, 0.2181], ["O", "4e", 0.4617, 0.5783, 0.8994]], "relaxed_in": "r²SCAN0", "starting_structure": "a measured one from the Crystallography Open Database"}, "notes_on_the_results": {"notes": ["Our DFT code calculated the response to a field and the vibrations at Γ by perturbation theory in r²SCAN0, for the relaxed crystal. The force constants come from a coarser k-mesh than usual, and are corrected by the change that r²SCAN shows between the two. The field's k-mesh was a little too coarse. So the response is corrected by two thirds of the change that r²SCAN shows from that mesh to a converged one, since HSE06's electronic permittivity changed by about that share in our tests. Uncorrected, its mean is 4.52.", "Electronic permittivity ε∞, with the ions held: 4.73 along b, and from 4.36 to 4.57 in the plane of a and c, with a mean of 4.55. Well below the gap and above the vibrations, the mean gives a refractive index of 2.134, and the birefringence is 0.086.", "Born charges in e, as means over directions, with their range over an element's sites: Li +1.32, Nb +6.28 to +7.33, O −2.78 to −2.47.", "Static permittivity, with the ions free and the cell held: 35.2 along b, and from 22.9 to 40.3 in the plane of a and c, with a mean of 32.8. Of the 28.2 that the ions add to the mean, 3.44 comes from the vibration at 83 cm⁻¹ (kinetic energy 87% Nb and 11% O) and 2.35 from that at 215 cm⁻¹ (56% Li, 24% O and 19% Nb). The polar vibrations' mean frequency, weighted by what each adds and taken over inverse squares, is 171 cm⁻¹.", "Optical vibrations at Γ, without the longitudinal shift, run from 63 to 945 cm⁻¹, and number 141. The lowest one's kinetic energy is 79% Nb and 20% O, and the highest one's 95% O. With the field that a long polar wave brings, the highest frequency in any direction is 952 cm⁻¹."]}, "run_times": {"this_calculation": ["Our DFT code, r²SCAN0 DFPT Γ-point phonons with their ground state (48 atoms, 8 k-points): 84 min on 32 vCPUs (AMD EPYC).", "Our DFT code, r²SCAN DFPT Γ-point phonons with their ground state, 2 runs (48 atoms): 86 s (8 k-points) and 2.1 min (18 k-points) on 16 vCPUs (AMD EPYC).", "Our DFT code, r²SCAN0 single point (48 atoms, 6 k-points): 36 s on 16 vCPUs (Intel Xeon).", "Our DFT code, r²SCAN0 DFPT permittivity and Born charges with their ground state (48 atoms, 6 k-points): 9.3 min on 16 vCPUs (AMD EPYC).", "Our DFT code, r²SCAN DFPT permittivity and Born charges with their ground state (48 atoms, 6 k-points): 88 s on 16 vCPUs (AMD EPYC).", "Our DFT code, r²SCAN DFPT permittivity and Born charges with their ground state (48 atoms, 18 k-points, 18-point k-mesh for the density and further k-points of its own for the field's response): 36 s on 16 vCPUs (AMD EPYC).", "Together these used 49 vCPU-hours."]}}